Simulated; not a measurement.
{"material": "amorphous Sc₀.₇Ca₀.₃O₁.₁₆N₀.₁₃ on GaN", "family": "amorphous insulators on GaN and silicon carbide", "design": {"channel": "GaN", "host": "Sc", "guest": "Ca", "share": 0.3, "nitrogen": 0.1}, "what": "one cell of amorphous Sc₀.₇Ca₀.₃O₁.₁₆N₀.₁₃", "formula": "Ca14Sc32N6O53", "method": "Quenched from the melt with the learned potential PET-MAD, which also gave the vibrations, and relaxed with its cell in r²SCAN (our DFT code). The gap with vibrations is from one snapshot, so its difference from the gap at rest is noisy. A gap is at Γ. It passes over one filled level for every 20 anions, and up to as many empty ones that are spread over fewer than ten atoms. The optical permittivity is from r²SCAN in VASP.", "check_against_measurements": {"summary": "Barriers for holes were compared with 18 photoemission values from three groups, mostly of simple oxides on GaN. A change of insulator within one group's values was 0.63 eV off, against 1.03 eV for predicting no change, but among the metal oxides alone it was hardly better than predicting no change. Barriers for electrons failed the same check (1.6 eV off, no better than no change), and oxynitrides, the interface's own dipole and the other properties are unchecked.", "properties": {"barrier for holes": {"bar": "missed, with an error in a change of 0.63 eV, where 0.5 was allowed and predicting no change gives 1.03", "least_change_taken_as_resolved": "0.65 eV"}}, "failed": {"barrier for electrons": "an error in a change of 1.63 eV, against a bar of 0.50 and 1.60 for predicting no change"}}, "known_limit": "Against 12 measured cases on GaN and SiC, ten of this method's conduction edges were within about 0.8 eV, as often high as low. MgO's was about 3 eV too low, and that of an oxide of Al and Ti 1.5 eV too high. So a change in the barrier for electrons between insulators was no better than predicting none.", "caveats": ["By our own rule, a cell is partly crystallised if its cations' strongest Bragg peak is over half a perfect crystal's. Glassy ones have 0.15 to 0.4 of it, and some lie between.", "The hybrid's gaps of these glasses can miss those of real films by about 2 eV either way. Silica's is 9.9 eV against a measured 8.9 (Afanas'ev and Stesmans, 2000), and MgO's barriers on GaN are 2.3 eV for holes and 0.1 for electrons, against a measured 1.2 and 2.8 (Supardan and colleagues, 2019)."], "quench_ps": 13.8, "partly_crystallised": false, "gap_ev": {"r2scan": 3.077, "hse06": 3.849, "dielectric_dependent_pbe0": 4.625, "dielectric_dependent_pbe0_with_vibrations": 4.272}, "cations": {"Ca": {"anions_around": 5.357, "median_bond_angstrom": 2.368}, "Sc": {"anions_around": 5.062, "median_bond_angstrom": 2.071}}, "largest_force_left_ev_angstrom": 0.016, "structure_from_learned_potential": {"lattice_angstrom": [[11.519, 0.0, 0.0], [0.0, 11.519, 0.0], [0.0, 0.0, 11.519]], "sites_fractional": [["O", 0.5652, 0.3327, 0.1075], ["Sc", 0.0336, 0.044, 0.9126], ["O", 0.2952, 0.6148, 0.7993], ["Sc", 0.5671, 0.8869, 0.7701], ["O", 0.0271, 0.2221, 0.8719], ["O", 0.8819, 0.3486, 0.6102], ["Ca", 0.283, 0.9509, 0.0369], ["Sc", 0.876, 0.6312, 0.2672], ["Sc", 0.5882, 0.6068, 0.3805], ["Ca", 0.4276, 0.6962, 0.9265], ["Ca", 0.3047, 0.2436, 0.4342], ["Ca", 0.2978, 0.8803, 0.433], ["Sc", 0.8674, 0.887, 0.1583], ["N", 0.3415, 0.2081, 0.2284], ["O", 0.4504, 0.5922, 0.2744], ["O", 0.1611, 0.9094, 0.8587], ["Sc", 0.4434, 0.2218, 0.0415], ["N", 0.4751, 0.0575, 0.0712], ["O", 0.5193, 0.7153, 0.7388], ["Sc", 0.929, 0.1632, 0.2247], ["O", 0.0417, 0.2992, 0.1863], ["O", 0.4695, 0.0282, 0.7025], ["Sc", 0.8258, 0.4832, 0.5136], ["Ca", 0.149, 0.5641, 0.1331], ["O", 0.2651, 0.7062, 0.0616], ["O", 0.4896, 0.2734, 0.8776], ["O", 0.4727, 0.2337, 0.5807], ["Sc", 0.1008, 0.6785, 0.4446], ["O", 0.7057, 0.5807, 0.2573], ["Sc", 0.2011, 0.247, 0.1384], ["Sc", 0.5706, 0.916, 0.0414], ["Sc", 0.5674, 0.0766, 0.5609], ["O", 0.6131, 0.7758, 0.4006], ["Sc", 0.411, 0.2018, 0.7388], ["O", 0.6613, 0.4414, 0.4451], ["O", 0.8683, 0.7113, 0.1058], ["N", 0.1113, 0.3163, 0.4737], ["O", 0.977, 0.0536, 0.5507], ["Ca", 0.1435, 0.7038, 0.896], ["Sc", 0.3654, 0.7385, 0.2027], ["Sc", 0.0601, 0.4076, 0.331], ["N", 0.5037, 0.0256, 0.4034], ["Sc", 0.5275, 0.4064, 0.5458], ["Sc", 0.9638, 0.2257, 0.5106], ["O", 0.9669, 0.9941, 0.2647], ["Sc", 0.6538, 0.5948, 0.7707], ["O", 0.7186, 0.1551, 0.6344], ["Ca", 0.7415, 0.3713, 0.2557], ["O", 0.8872, 0.4691, 0.3555], ["O", 0.9625, 0.7377, 0.8326], ["Ca", 0.7404, 0.1074, 0.0037], ["O", 0.2251, 0.5881, 0.5458], ["O", 0.8917, 0.8282, 0.6088], ["Sc", 0.8367, 0.8708, 0.883], ["O", 0.2841, 0.3339, 0.0079], ["O", 0.8761, 0.2329, 0.3661], ["O", 0.8282, 0.5339, 0.7874], ["N", 0.909, 0.9728, 0.0106], ["O", 0.6661, 0.9143, 0.6334], ["O", 0.9879, 0.5822, 0.5648], ["Ca", 0.3787, 0.4443, 0.8642], ["O", 0.6722, 0.9517, 0.8925], ["O", 0.2967, 0.8363, 0.6339], ["O", 0.036, 0.5361, 0.9764], ["O", 0.7564, 0.2763, 0.8857], ["O", 0.3273, 0.9094, 0.2316], ["Sc", 0.4252, 0.0552, 0.2439], ["Sc", 0.3608, 0.6718, 0.6495], ["Sc", 0.7496, 0.3058, 0.7182], ["Sc", 0.8806, 0.6065, 0.9447], ["O", 0.7439, 0.6331, 0.5913], ["O", 0.2671, 0.1113, 0.7853], ["Ca", 0.9245, 0.3444, 0.9938], ["Sc", 0.821, 0.0123, 0.6324], ["O", 0.8742, 0.7708, 0.3656], ["Ca", 0.0649, 0.9019, 0.6673], ["O", 0.5043, 0.7626, 0.0943], ["Ca", 0.6643, 0.6489, 0.0815], ["O", 0.7281, 0.7186, 0.8864], ["O", 0.2642, 0.7064, 0.3521], ["O", 0.7747, 0.9677, 0.4496], ["Ca", 0.419, 0.4012, 0.2223], ["Sc", 0.3145, 0.9456, 0.7692], ["O", 0.0508, 0.6004, 0.2959], ["Sc", 0.645, 0.3887, 0.963], ["N", 0.6986, 0.9387, 0.1644], ["Sc", 0.1934, 0.2409, 0.8735], ["O", 0.5541, 0.536, 0.9188], ["O", 0.2753, 0.3363, 0.7448], ["O", 0.8161, 0.2348, 0.1247], ["O", 0.1026, 0.8491, 0.4726], ["Sc", 0.8975, 0.6637, 0.6857], ["O", 0.464, 0.5807, 0.5286], ["O", 0.2282, 0.4454, 0.2664], ["O", 0.6198, 0.4241, 0.7016], ["Sc", 0.6463, 0.9363, 0.3345], ["Sc", 0.3255, 0.5462, 0.4057], ["Ca", 0.1257, 0.4396, 0.6318], ["O", 0.9188, 0.9912, 0.7778], ["O", 0.4132, 0.3925, 0.4143], ["O", 0.4225, 0.8861, 0.8899], ["Sc", 0.9511, 0.9259, 0.4202], ["O", 0.7776, 0.4825, 0.0311], ["O", 0.1725, 0.116, 0.0221], ["Sc", 0.7419, 0.7947, 0.5185]]}, "structure_after_r2scan": {"lattice_angstrom": [[11.472, 0.092, -0.16], [0.092, 11.52, -0.062], [-0.16, -0.062, 11.576]], "sites_fractional": [["O", 0.5658, 0.3365, 0.1098], ["Sc", 0.0351, 0.0465, 0.9121], ["O", 0.296, 0.6186, 0.7961], ["Sc", 0.5648, 0.89, 0.7663], ["O", 0.0232, 0.2232, 0.8699], ["O", 0.8811, 0.3453, 0.6051], ["Ca", 0.285, 0.9577, 0.0339], ["Sc", 0.8727, 0.6244, 0.2717], ["Sc", 0.5876, 0.6075, 0.3795], ["Ca", 0.4298, 0.7009, 0.9236], ["Ca", 0.3099, 0.2401, 0.4323], ["Ca", 0.2841, 0.8753, 0.427], ["Sc", 0.8719, 0.8842, 0.1513], ["N", 0.3467, 0.211, 0.2258], ["O", 0.4468, 0.594, 0.274], ["O", 0.1625, 0.9134, 0.8567], ["Sc", 0.4444, 0.2237, 0.0423], ["N", 0.4767, 0.0577, 0.0722], ["O", 0.5205, 0.7169, 0.7379], ["Sc", 0.9283, 0.1543, 0.2214], ["O", 0.0358, 0.2877, 0.1853], ["O", 0.4667, 0.0324, 0.7009], ["Sc", 0.8245, 0.4806, 0.5127], ["Ca", 0.1475, 0.585, 0.1453], ["O", 0.2691, 0.7121, 0.0571], ["O", 0.492, 0.2769, 0.8802], ["O", 0.468, 0.2394, 0.5818], ["Sc", 0.0812, 0.6761, 0.449], ["O", 0.7031, 0.5788, 0.2577], ["Sc", 0.2039, 0.2634, 0.1404], ["Sc", 0.575, 0.9166, 0.0399], ["Sc", 0.5655, 0.0824, 0.5636], ["O", 0.6176, 0.7759, 0.3982], ["Sc", 0.4088, 0.2083, 0.7402], ["O", 0.6565, 0.441, 0.4425], ["O", 0.8734, 0.7063, 0.1134], ["N", 0.1136, 0.3114, 0.4683], ["O", 0.9767, 0.0514, 0.5517], ["Ca", 0.1465, 0.7028, 0.8968], ["Sc", 0.3687, 0.7433, 0.1989], ["Sc", 0.0571, 0.4, 0.3249], ["N", 0.5132, 0.0349, 0.4007], ["Sc", 0.525, 0.4102, 0.544], ["Sc", 0.9657, 0.2235, 0.5074], ["O", 0.9681, 0.9835, 0.2651], ["Sc", 0.6542, 0.5939, 0.7731], ["O", 0.7184, 0.1582, 0.635], ["Ca", 0.7375, 0.3623, 0.2568], ["O", 0.8834, 0.4601, 0.3559], ["O", 0.9628, 0.7337, 0.8384], ["Ca", 0.7401, 0.1089, 0.9938], ["O", 0.2221, 0.5945, 0.5407], ["O", 0.889, 0.8241, 0.6221], ["Sc", 0.8393, 0.8703, 0.8772], ["O", 0.2894, 0.3345, 0.0064], ["O", 0.8746, 0.2219, 0.363], ["O", 0.8298, 0.5283, 0.7909], ["N", 0.9114, 0.9719, 0.0077], ["O", 0.6652, 0.9184, 0.6327], ["O", 0.9863, 0.5769, 0.5698], ["Ca", 0.3749, 0.4477, 0.8704], ["O", 0.6726, 0.9492, 0.8912], ["O", 0.2988, 0.8404, 0.6321], ["O", 0.0427, 0.539, 0.9839], ["O", 0.7563, 0.2776, 0.8859], ["O", 0.3275, 0.9126, 0.232], ["Sc", 0.427, 0.0565, 0.2427], ["Sc", 0.3602, 0.6758, 0.6488], ["Sc", 0.7544, 0.3099, 0.7194], ["Sc", 0.8842, 0.6042, 0.9498], ["O", 0.7425, 0.631, 0.5942], ["O", 0.2695, 0.1165, 0.7904], ["Ca", 0.923, 0.34, 0.9993], ["Sc", 0.8209, 0.0144, 0.632], ["O", 0.8898, 0.7528, 0.3865], ["Ca", 0.0642, 0.9013, 0.6694], ["O", 0.5072, 0.7657, 0.0932], ["Ca", 0.6667, 0.6478, 0.081], ["O", 0.7318, 0.7159, 0.8898], ["O", 0.2529, 0.7058, 0.3349], ["O", 0.7784, 0.9594, 0.4514], ["Ca", 0.4195, 0.4029, 0.2246], ["Sc", 0.3148, 0.9512, 0.7677], ["O", 0.0468, 0.5864, 0.3035], ["Sc", 0.6437, 0.3879, 0.9651], ["N", 0.7036, 0.9351, 0.1657], ["Sc", 0.1905, 0.2438, 0.8763], ["O", 0.5554, 0.5376, 0.9183], ["O", 0.2735, 0.3398, 0.7476], ["O", 0.8122, 0.2296, 0.1228], ["O", 0.1006, 0.8462, 0.4793], ["Sc", 0.8971, 0.6575, 0.6915], ["O", 0.461, 0.5864, 0.5239], ["O", 0.2201, 0.4335, 0.2463], ["O", 0.6209, 0.4258, 0.6987], ["Sc", 0.6495, 0.9358, 0.3341], ["Sc", 0.3218, 0.5545, 0.4032], ["Ca", 0.1347, 0.4391, 0.6259], ["O", 0.9187, 0.9937, 0.7787], ["O", 0.403, 0.3972, 0.4152], ["O", 0.4251, 0.8897, 0.8872], ["Sc", 0.9505, 0.9233, 0.4208], ["O", 0.7804, 0.4817, 0.0326], ["O", 0.1741, 0.1237, 0.0201], ["Sc", 0.7422, 0.7932, 0.5246]]}, "run_times": ["r²SCAN and HSE06 on the channel's crystal in our DFT code (4 atoms): 11 s on 16 vCPUs (Intel Xeon).", "melt, quench and vibrations of the glass with PET-MAD, 6 runs (105 atoms): 922 to 1,402 s each on 4 vCPUs (AMD EPYC, Intel Xeon).", "r²SCAN relaxation of the glass in our DFT code, 6 runs (105 atoms): 171 to 815 s each on 16 vCPUs (AMD EPYC, Intel Xeon).", "levels of the glass in our DFT code, once with HSE06 and twice with dielectric-dependent PBE0, 6 runs (105 atoms): 298 to 610 s each on 16 vCPUs (AMD EPYC, Intel Xeon).", "melt and quench of the insulator on the channel with PET-MAD, 10 runs (291 atoms): 600 to 1,014 s each on 16 vCPUs (AMD EPYC, Intel Xeon).", "r²SCAN relaxation of the stack in our DFT code, 10 runs (381 atoms): 415 to 876 s each on 16 vCPUs (AMD EPYC, Intel Xeon)."]}